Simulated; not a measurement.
{"material": "amorphous SiO₂/largely crystalline HfO₂ with an oxide layer of 75% Sr and 25% Mg", "family": "dipole layers between amorphous silica and largely crystalline hafnia", "design": {"dopant": "Mg", "codopant": "Sr", "share": 75}, "added_cations_1e14_per_cm2": {"Mg": 1.81, "Sr": 5.44}, "method": "Learned potentials made this structure. NEP89 quenched the two films, and PET-MAD relaxed them, and then, with every mass set to 25 u, melted the middle of the stack at 5000 K, held it at 3200 K for 4.5 ps, cooled it to 1400 K in 9 ps and then to 100 K, and relaxed it. r²SCAN at 500 eV (PAW, Γ point, dipole correction) then relaxed it for up to 12 steps, towards 0.12 eV/Å. Atoms tagged 0 stayed where the potentials put them, and those tagged 2 moved as one body. The undoped stacks' and crystalline oxides' values were calculated beforehand in the DFT code, with the same PAW files. A threshold shift is the vacuum step of a blank, which is the same stack with a layer of HfO₂, less this stack's.", "check_against_measurements": "This method missed its check: for six elements, differences between mean shifts were 0.32 V off, where 0.25 was allowed and predicting no change gives 0.44. That supports a large change's direction, and not its size. The other quantities are unchecked. Measured with Sr alone, in other stacks: the most negative of five caps of unknown dose (Kirsch et al., Applied Physics Letters, 2008), whose shifts were 0.25 to 0.6 V in size (Sivasubramani et al., VLSI Symposium 2007).", "limits": "There is no silicon channel, gate metal or fixed charge, and the layer was put at the interface by hand. The potentials have no explicit long-range electrostatics. PET-MAD's energies favour large dipoles more than r²SCAN's do, so it probably exaggerates differences between layers. The slab's free faces can set its gap. The melt's height is fixed by an assumed volume for each oxide, which the added thickness mostly repeats.", "note": "This is one small glass. Its step scatters from glass to glass by 0.6 to 1.2 V, depending on the layer, so only the mean of many is a prediction. A state's shares are as the DFT code divides it among the atoms, and another division would give other shares.", "zero_of_the_shifts": "The blank only adds HfO₂ to HfO₂, which should shift nothing, yet its vacuum step lies 0.26 ± 0.05 V from that of the stack with no layer, for an unknown cause. So the zero of these shifts is unsure by about that much, and those from the blank were mostly more negative than the measured ones.", "threshold_shift_of_all_cells_V": {"mean": -1.016, "standard_error": 0.078, "cells": 127, "mean_from_the_stack_with_no_layer": -0.744}, "r2SCAN": {"vacuum_step_hafnia_less_silica_eV": -0.99, "slab_gap_eV": 3.717, "highest_filled_state_shares": {"O": 0.92, "Si": 0.0, "Hf": 0.0, "Sr": 0.05, "Mg": 0.03}, "lowest_empty_state_shares": {"O": 0.39, "Si": 0.0, "Hf": 0.6, "Sr": 0.0, "Mg": 0.0}, "threshold_shift_V": -0.655, "largest_force_left_eV_per_angstrom": 0.546, "dopants": {"Mg": {"effective_coordination_number": 3.63, "oxygen_bond_angstrom": 1.96, "share_of_its_oxygens_on_Si": 0.14, "share_of_its_oxygens_on_Hf": 0.57}, "Sr": {"effective_coordination_number": 4.86, "oxygen_bond_angstrom": 2.505, "share_of_its_oxygens_on_Si": 0.46, "share_of_its_oxygens_on_Hf": 0.5}}, "Si_O_Si_bridges": 45, "oxygens_on_one_Si": 6, "O_O_bonds": 0}, "structure_from_the_learned_potentials": {"cell_angstrom": [10.5, 10.5, 29.0], "elements": "O Si Si O O Si Si O O Si O O Si O O O O O Si O O O O O O O O O Si O O Si O O O Si Si O O O Si O O O Si O O Si O O Si Si Si O Si O O O O Si O O Si Si Si O Si Si O O O O O O Hf O Hf Hf O O O O Hf Hf O Hf O O O O O O Hf Hf O O Hf Hf O O Hf O O Hf Hf O O O O Hf Hf O O Hf O O Hf O O O O O Hf O O Hf O Hf O Hf O O O O Hf O O O Hf O O O O Hf Sr O O Sr Sr O O O O O Sr O Mg Sr Mg Sr", "tags": "0111010000010110100011110101010100000000111101111010001110010101110110011122112221212211122212112211221222211112112111221212121112222212112211211111111111111111", "positions_angstrom": [[0.079, 10.281, 7.763], [8.129, 2.33, 11.563], [7.515, 5.754, 10.752], [1.149, 3.621, 9.885], [1.404, 2.57, 7.559], [6.91, 3.372, 9.175], [5.028, 10.358, 7.128], [2.867, 2.865, 5.449], [10.083, 4.404, 7.783], [9.795, 4.608, 6.172], [2.537, 8.238, 8.532], [7.917, 2.359, 9.97], [1.362, 2.436, 5.938], [8.667, 8.734, 11.871], [4.223, 3.267, 12.457], [9.0, 10.304, 5.604], [7.048, 7.251, 10.371], [5.268, 10.115, 8.707], [1.043, 3.939, 8.359], [8.203, 4.44, 5.82], [8.41, 9.352, 9.37], [6.464, 4.983, 11.778], [0.462, 9.943, 12.316], [0.244, 8.527, 10.22], [4.459, 1.349, 6.824], [9.118, 3.481, 12.03], [0.972, 0.906, 5.548], [4.287, 8.126, 10.39], [0.024, 10.211, 6.126], [0.62, 4.785, 12.78], [4.045, 9.175, 6.594], [5.631, 3.562, 11.743], [6.815, 3.069, 7.603], [0.403, 8.743, 5.604], [2.076, 5.134, 7.964], [9.358, 0.05, 8.816], [3.682, 5.298, 8.186], [0.218, 3.483, 5.411], [10.279, 6.094, 5.722], [7.656, 1.917, 5.485], [3.482, 6.733, 10.786], [0.231, 7.345, 12.719], [6.7, 2.424, 12.319], [3.899, 0.192, 11.039], [0.621, 7.326, 6.345], [4.046, 5.5, 9.78], [8.84, 0.974, 12.13], [4.834, 9.663, 10.272], [6.332, 9.658, 11.046], [2.228, 7.192, 6.134], [10.29, 8.557, 11.767], [4.264, 2.882, 6.295], [7.805, 0.562, 6.349], [8.265, 0.832, 7.894], [10.412, 0.8, 11.634], [5.529, 3.192, 10.099], [7.456, 4.877, 9.389], [6.435, 10.212, 6.345], [4.238, 3.925, 7.553], [9.922, 5.915, 12.684], [4.31, 6.599, 7.433], [1.885, 6.701, 10.33], [3.308, 7.849, 7.143], [10.478, 3.287, 12.936], [1.184, 7.659, 9.22], [10.215, 0.756, 10.03], [7.058, 3.302, 6.032], [7.603, 8.745, 10.626], [3.586, 6.583, 12.362], [5.545, 3.432, 5.416], [0.199, 7.421, 7.929], [0.822, 2.048, 12.144], [5.806, 4.721, 14.856], [4.419, 3.648, 19.951], [4.301, 3.716, 22.063], [0.419, 3.718, 23.538], [5.831, 8.73, 19.522], [3.247, 7.397, 17.744], [5.716, 5.47, 21.58], [3.186, 5.465, 21.775], [2.861, 0.214, 23.586], [2.89, 3.487, 16.043], [6.964, 1.964, 23.164], [0.172, 5.511, 19.338], [8.438, 5.466, 21.776], [6.965, 8.964, 23.164], [8.903, 5.743, 13.899], [9.533, 5.101, 17.79], [9.869, 7.269, 19.986], [8.11, 7.214, 23.587], [5.67, 3.718, 23.536], [5.714, 1.968, 21.578], [3.229, 3.576, 17.985], [1.716, 8.963, 23.165], [8.053, 10.201, 16.061], [9.71, 3.592, 19.948], [1.715, 5.464, 23.166], [4.302, 7.216, 22.065], [6.841, 7.006, 19.433], [7.582, 1.572, 18.744], [1.715, 1.965, 23.164], [0.419, 0.218, 23.537], [4.206, 5.466, 17.927], [9.552, 3.715, 22.064], [9.551, 7.217, 22.064], [0.419, 7.22, 23.54], [0.464, 1.969, 21.58], [9.96, 1.96, 17.758], [5.411, 1.494, 14.932], [7.609, 5.224, 15.31], [5.584, 5.541, 19.481], [3.188, 8.964, 21.776], [2.46, 9.162, 18.446], [8.494, 3.456, 18.172], [8.111, 0.214, 23.586], [1.602, 3.997, 19.155], [8.828, 0.102, 17.886], [2.737, 0.45, 14.696], [2.86, 7.212, 23.588], [3.187, 1.967, 21.774], [4.328, 7.27, 19.927], [8.437, 8.966, 21.776], [6.743, 8.638, 16.442], [2.861, 3.714, 23.589], [10.224, 9.229, 17.668], [9.551, 0.216, 22.062], [4.966, 0.224, 19.816], [5.798, 2.065, 19.47], [7.356, 9.39, 18.428], [4.3, 0.216, 22.063], [5.669, 0.22, 23.536], [0.466, 5.47, 21.581], [8.437, 1.966, 21.774], [5.668, 7.219, 23.539], [0.677, 8.766, 19.279], [0.466, 8.969, 21.58], [1.508, 6.811, 18.631], [6.877, 4.004, 19.217], [6.966, 5.464, 23.165], [5.716, 8.968, 21.581], [4.928, 2.4, 17.682], [5.027, 8.584, 17.611], [8.111, 3.714, 23.588], [0.665, 2.081, 19.428], [7.049, 0.249, 13.891], [3.045, 7.346, 15.822], [7.394, 6.827, 16.336], [3.439, 8.79, 13.839], [1.062, 1.724, 15.839], [7.641, 3.516, 16.365], [10.179, 2.847, 14.402], [5.719, 8.982, 14.839], [10.156, 0.221, 19.822], [9.03, 5.948, 11.307], [2.998, 2.329, 10.369], [2.222, 1.702, 18.243], [5.749, 3.023, 15.952], [3.872, 0.246, 16.927], [3.882, 1.77, 13.899], [3.475, 5.308, 14.442]]}, "structure_after_r2SCAN": {"cell_angstrom": [10.5, 10.5, 29.0], "elements": "O Si Si O O Si Si O O Si O O Si O O O O O Si O O O O O O O O O Si O O Si O O O Si Si O O O Si O O O Si O O Si O O Si Si Si O Si O O O O Si O O Si Si Si O Si Si O O O O O O Hf O Hf Hf O O O O Hf Hf O Hf O O O O O O Hf Hf O O Hf Hf O O Hf O O Hf Hf O O O O Hf Hf O O Hf O O Hf O O O O O Hf O O Hf O Hf O Hf O O O O Hf O O O Hf O O O O Hf Sr O O Sr Sr O O O O O Sr O Mg Sr Mg Sr", "tags": "0111010000010110100011110101010100000000111101111010001110010101110110011122112221212211122212112211221222211112112111221212121112222212112211211111111111111111", "positions_angstrom": [[0.079, 10.281, 7.763], [8.118, 2.35, 11.546], [7.569, 5.772, 10.723], [1.157, 3.588, 9.877], [1.404, 2.57, 7.559], [6.927, 3.379, 9.172], [5.028, 10.358, 7.128], [2.867, 2.865, 5.449], [10.083, 4.404, 7.783], [9.795, 4.608, 6.172], [2.537, 8.238, 8.532], [7.904, 2.327, 9.951], [1.362, 2.436, 5.938], [8.684, 8.79, 11.809], [4.287, 3.348, 12.472], [9.0, 10.304, 5.604], [7.053, 7.25, 10.321], [5.268, 10.115, 8.707], [1.043, 3.939, 8.359], [8.203, 4.44, 5.82], [8.42, 9.324, 9.311], [6.523, 5.018, 11.76], [0.472, 10.03, 12.285], [0.289, 8.611, 10.174], [4.459, 1.349, 6.824], [9.113, 3.534, 11.91], [0.972, 0.906, 5.548], [4.293, 8.105, 10.385], [0.024, 10.211, 6.126], [0.69, 4.871, 12.514], [4.045, 9.175, 6.594], [5.684, 3.597, 11.742], [6.815, 3.069, 7.603], [0.403, 8.743, 5.604], [2.076, 5.134, 7.964], [9.358, 0.05, 8.816], [3.682, 5.298, 8.186], [0.218, 3.483, 5.411], [10.279, 6.094, 5.722], [7.656, 1.917, 5.485], [3.495, 6.698, 10.768], [0.33, 7.462, 12.632], [6.704, 2.422, 12.287], [3.865, 0.167, 10.976], [0.621, 7.326, 6.345], [4.045, 5.483, 9.764], [8.844, 1.026, 12.158], [4.824, 9.645, 10.246], [6.337, 9.644, 11.004], [2.228, 7.192, 6.134], [10.315, 8.655, 11.712], [4.264, 2.882, 6.295], [7.805, 0.562, 6.349], [8.265, 0.832, 7.894], [10.396, 0.883, 11.635], [5.549, 3.234, 10.094], [7.515, 4.87, 9.376], [6.435, 10.212, 6.345], [4.238, 3.925, 7.553], [10.041, 6.03, 12.568], [4.31, 6.599, 7.433], [1.888, 6.714, 10.328], [3.308, 7.849, 7.143], [10.455, 3.472, 12.848], [1.189, 7.666, 9.215], [10.181, 0.796, 10.034], [7.058, 3.302, 6.032], [7.609, 8.734, 10.565], [3.659, 6.491, 12.322], [5.545, 3.432, 5.416], [0.199, 7.421, 7.929], [0.778, 2.108, 12.265], [6.461, 4.251, 14.67], [4.539, 3.21, 19.513], [4.498, 3.256, 21.644], [0.616, 3.259, 23.119], [6.046, 8.28, 19.11], [3.387, 7.015, 17.457], [5.913, 5.011, 21.162], [3.383, 5.006, 21.356], [3.057, -0.245, 23.167], [3.155, 3.15, 15.53], [7.161, 1.505, 22.745], [0.266, 5.072, 18.831], [8.635, 5.006, 21.357], [7.162, 8.504, 22.745], [9.1, 5.837, 13.822], [9.554, 4.606, 17.27], [10.01, 6.797, 19.56], [8.307, 6.754, 23.169], [5.866, 3.259, 23.117], [5.91, 1.509, 21.159], [3.434, 3.178, 17.519], [1.912, 8.503, 22.746], [8.167, 9.738, 15.614], [9.935, 3.151, 19.531], [1.912, 5.005, 22.747], [4.499, 6.756, 21.646], [7.016, 6.534, 19.081], [7.721, 1.041, 18.413], [1.912, 1.505, 22.745], [0.616, -0.241, 23.118], [4.388, 5.062, 17.454], [9.749, 3.256, 21.645], [9.748, 6.757, 21.645], [0.615, 6.76, 23.121], [0.661, 1.51, 21.161], [10.146, 1.455, 17.411], [5.452, 1.079, 14.646], [8.279, 4.718, 15.261], [5.756, 5.092, 19.061], [3.384, 8.505, 21.357], [2.618, 8.736, 18.234], [8.627, 2.87, 17.9], [8.307, -0.246, 23.167], [1.725, 3.589, 18.579], [8.978, -0.381, 17.407], [2.699, 0.317, 14.5], [3.057, 6.753, 23.169], [3.384, 1.508, 21.356], [4.506, 6.805, 19.509], [8.634, 8.506, 21.357], [6.886, 8.138, 16.023], [3.058, 3.255, 23.17], [10.411, 8.805, 17.229], [9.748, -0.243, 21.644], [5.108, -0.238, 19.406], [5.923, 1.592, 19.062], [7.57, 8.888, 18.01], [4.497, -0.244, 21.644], [5.865, -0.24, 23.118], [0.663, 5.01, 21.162], [8.634, 1.507, 21.355], [5.865, 6.759, 23.12], [0.787, 8.332, 18.889], [0.662, 8.509, 21.161], [1.585, 6.366, 18.128], [7.015, 3.514, 18.867], [7.162, 5.005, 22.746], [5.912, 8.509, 21.162], [5.103, 1.971, 17.264], [5.207, 8.155, 17.247], [8.308, 3.255, 23.169], [0.885, 1.616, 19.01], [6.95, -0.18, 13.493], [3.192, 7.192, 15.562], [7.532, 6.336, 16.085], [3.355, 8.669, 13.578], [1.015, 1.651, 15.401], [7.995, 2.795, 16.081], [10.066, 3.316, 14.383], [5.776, 8.458, 14.464], [10.347, -0.241, 19.43], [9.092, 6.054, 11.225], [3.042, 2.397, 10.474], [2.414, 1.308, 17.789], [6.168, 2.527, 15.597], [3.953, -0.201, 16.588], [3.834, 1.832, 14.049], [4.253, 5.287, 14.384]]}, "run_times": ["melt and quench of 2 cells with the learned potential PET-MAD, 64 runs (160 atoms): 2,063 to 6,401 s each on 4 vCPUs (AMD EPYC, Intel Xeon).", "r²SCAN relaxation, 127 runs (160 atoms): 87 to 799 s each on 16 vCPUs (AMD EPYC, Intel Xeon).", "HSE06 single point, 4 runs (160 atoms): 402 to 529 s each on 16 vCPUs (AMD EPYC)."]}